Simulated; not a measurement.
{"formula": "Mg6InSn2", "space_group": "Immm", "property": "Mössbauer parameters", "of": {"nucleus": "119Sn"}, "method": {"name": "r²SCAN", "program": "dft", "known_error": "In our tests its isomer shifts missed 27 measured ones by 0.12 mm/s on average, and its splittings were typically a quarter off, and too large for tin(II)."}, "notes": ["The parameters are for atoms at rest. Velocities are for the γ ray of 23.87 keV. The splitting has the sign of eQVzz, for the excited level's tabulated quadrupole moment Q of −132 mb (Stone, IAEA, INDC(NDS)-0833, 2021).", "The isomer shift is against CaSnO₃ or SnO₂, from the density at the nucleus by a straight line that is fitted to the measured shifts of 27 sites. How well it ranks similar crystals hasn't been tested.", "Spin–orbit coupling is left out, which can move the gradients at and beside In and Sn. In our tests it moved some heavy elements' by next to nothing, and Bi's in Bi₂Se₃ by over half.", "Where the asymmetry is near 1, the signs and Vzz's axis say little."], "values": {"sites": {"Sn": {"isomer_shift_mm_per_s": 2.36, "quadrupole_splitting_mm_per_s": 0.84, "Vzz_1e21_V_per_m2": -8.96, "asymmetry": 0.92, "Vzz_axis": "along c"}}}, "structure": {"cell": {"a": 3.295, "b": 9.541, "c": 13.113}, "sites": [["Mg", "4g", 0, 0.3345, 0], ["Mg", "8l", 0, 0.3359, 0.3335], ["In", "2a", 0, 0, 0], ["Sn", "4i", 0, 0, 0.3344]], "relaxed_in": "r²SCAN", "starting_structure": "a calculated one from the Alexandria database"}, "ground_state": {"method": "r²SCAN", "program": "dft", "energy_above_hull_meV_per_atom": 131, "magnetic_order": "none"}, "notes_on_the_results": {"notes": ["At Sn, a coarser mesh of k-points changes the quadrupole splitting by 0.06 mm/s.", "By Löwdin's projections, Sn's valence shell holds 1.79 s and 3.70 p electrons, of which the p orbital along the axis of Vzz holds 1.37 electrons, and the two across it 1.17 each on average. These counts move charge from anions to cations, so they compare only between sites with like neighbours, and to about 0.03 electron. In our tests such counts followed large changes of a gradient, but not always those of about 10%. In a few test crystals an s electron was worth about +3.6 mm/s of shift, and a p electron −0.4."]}, "run_times": {"this_property": ["r²SCAN single point with electric field gradients, 2 runs (9 atoms): 11 s (1,029 k-points) and 22 s (2,187 k-points) on 16 vCPUs (AMD EPYC).", "r²SCAN single point (9 atoms, 432 k-points): 23 s on 4 vCPUs (AMD EPYC).", "Together these used 10 vCPU-minutes."]}}